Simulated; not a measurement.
{"formula": "Cu2CdGeTeSe3", "space_group": "Cm", "property": "surface energy and band edges", "of": {"face": "(2 0 -1)", "terminations": ["Se, with 2 Cu at 0.08 Å beneath it as cut", "Ge, with CdSe2 at 0.10 Å beneath it as cut"]}, "method": {"name": "r²SCAN+rVV10 on a slab, with HSE06 for the band edges that are marked so", "program": "dft", "known_error": "In our tests on ten faces, ionisation energies were on average 0.4 eV off in HSE06 and 0.8 in r²SCAN, and up to 1.1 and 1.7 too low (MgO), and seven faces' affinities 0.3 and 0.4 eV off on average, and up to 0.9 and 1.2; the surface energy is untested."}, "notes": ["The band edges given are the crystal's own.", "Broken Ge–Se bonds may be left dangling, and a face that rebonds can have a far lower energy and other band edges.", "The surface stress is rough: in our test on one face of a metal, it went from 0.8 to 1.9 N/m with the mesh and the thickness.", "The cut breaks 4.3 Cu–Se (2.41 Å), 2.2 Cd–Te (2.80 Å) and 2.2 Ge–Se (2.40 Å) bonds per nm², for the two new faces together.", "The slab's two sides differ, so its energy and stress are their means, and any pair of numbers is in the order of the terminations.", "The slab is bare and stoichiometric. A learned potential (PET-OMat) chose its cut and starting positions, from which r²SCAN+rVV10 relaxed it, with its middle held. A reconstruction may have been missed.", "The remaining notes are on the crystal's structure and ground state.", "The ground state's two gaps alone don't show whether spin–orbit coupling has inverted the bands.", "r²SCAN+rVV10 puts Cu's and Ag's filled d levels too high, so such a compound's gap is typically 0.6 to 1.1 eV too narrow, and can close."], "caution": "Some of these results are doubtful; see the notes after them.", "structure": {"cell": {"a": 8.29, "b": 8.259, "c": 6.937, "beta": 125.91}, "sites": [["Cu", "4b", 0, 0.2365, 0], ["Cd", "2a", 0.4921, 0, 0.4749], ["Ge", "2a", 0.978, 0, 0.4824], ["Te", "2a", 0.3632, 0, 0.7678], ["Se", "2a", 0.8868, 0, 0.7536], ["Se", "4b", 0.3545, 0.2704, 0.2157]], "relaxed_in": "r²SCAN+rVV10", "starting_structure": "a calculated one from the Open Quantum Materials Database", "slab": {"atoms": 40, "thickness_A": 20.7, "surface_cell": {"a": 6.97, "b": 6.97, "gamma": 107.4}}}, "values": {"mean_surface_energy_J_per_m2": 0.58, "ionisation_energy_eV": [5.46, 5.1], "electron_affinity_eV": [5.32, 4.96], "ionisation_energy_hse06_eV": [5.94, 5.3], "electron_affinity_hse06_eV": [5.14, 4.5], "work_function_eV": [5.51, 5.15], "mean_tensile_surface_stress_averaged_over_directions_N_per_m": 1.0, "outer_atoms_move_out_from_slab_middle_A": [{"Se": 0.41}, {"Ge": 0.23}]}, "ground_state": {"method": "r²SCAN+rVV10", "program": "dft", "energy_above_hull_meV_per_atom": 17, "magnetic_order": "none"}, "notes_on_the_results": {"notes": ["The slab has no gap, because its faces have states of their own or charge passes between them. Moments or a larger reconstruction could open a gap and lower the energy.", "HSE06 was run on a mesh that is coarse for a slab with no gap, so its band edges are less sure.", "The values leave out spin–orbit coupling, which takes the crystal's gap from 0.14 to 0.07 eV, and can move both band edges. If it inverts the bands, the real face may have states that cross the gap.", "Another cut of this face gives 0.58 J/m², as the mean of its two sides."]}, "run_times": {"this_property": ["The learned potential PET-OMat, first guess at the structure, which DFT may not use (8 atoms): 13 s on 4 vCPUs (AMD EPYC).", "The learned potential PET-OMat, screening and relaxations of candidate slabs, 3 runs (at most 128 atoms): from 42 s (1 face) to 2.7 min (13 faces) on 16 vCPUs, summing to 4.6 min.", "r²SCAN+rVV10 single point, 27 runs: from 23 s (24 atoms, 9 k-points, cell with vacuum) to 8.9 min (64 atoms, 50 k-points, cell with vacuum) on 16 vCPUs (AMD EPYC), summing to 63 min.", "r²SCAN+rVV10 single point, 4 runs: from 29 s (8 atoms, 150 k-points) to 51 s (24 atoms, 9 k-points, cell with vacuum) on 4 vCPUs (AMD EPYC), summing to 2.6 min.", "r²SCAN+rVV10 relaxation in a fixed cell, 13 runs (cell with vacuum): from 42 s (32 atoms, 16 k-points, 5 steps) to 18 min (64 atoms, 21 k-points, 15 steps) on 16 vCPUs (AMD EPYC), summing to 41 min.", "r²SCAN+rVV10 single point with band energies, 2 runs (cell with vacuum): 4.7 min (64 atoms, 15 k-points, bands at 17 k-points) and 5.1 min (32 atoms, 25 k-points, bands at 38 k-points) on 16 vCPUs.", "r²SCAN+rVV10 single point with band energies, 2 runs (8 atoms, bands at 1 k-point): 18 s (75 k-points) and 20 s (100 k-points) on 4 vCPUs (AMD EPYC).", "HSE06 single point with band energies, 2 runs (8 atoms, 75 k-points): 33 s (bands at 5 k-points) and 47 s (bands at 3 k-points) on 16 vCPUs (AMD EPYC).", "HSE06 single point, 4 runs: from 76 s (8 atoms, 75 k-points) to 18 min (24 atoms, 9 k-points, cell with vacuum) on 16 vCPUs (AMD EPYC), summing to 44 min.", "HSE06 single point, 2 runs (48 atoms, cell with vacuum): 39 min (6 k-points) and 1.7 h (8 k-points) on 32 vCPUs (AMD EPYC).", "Together these used 119 vCPU-hours.", "These runs were for 5 cuts of its faces together."]}}